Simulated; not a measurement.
{"formula": "Y2NiPt4Si3", "space_group": "P-4m2", "property": "orbital make-up of the electronic states", "method": {"name": "r²SCAN, with Löwdin's projections of the states", "program": "our DFT code", "known_error": "In our tests on 61 crystals, our DFT code and VASP agreed within 0.05 eV on a centre and 1 point on a share nine times in ten, but another choice of orbitals often changes a share by 10 to 60% of itself, and typically moves a centre by 0.1 eV, or by 0.3 for an early metal's d and 0.7 for a metal's p."}, "notes": ["Our DFT code projects the states on free atoms' orbitals, made orthogonal by Löwdin's method, and our own script averages over energy, so counts and shares are approximate.", "A shell's centre is the mean energy of the middle 80% of its filled states, over all its element's atoms, and its marks are the means around their 10% and 90% points. Its count includes its share of the bonds, so a formally empty shell has one too.", "Energies are from the Fermi level, and states are counted down to −12 eV, or −17 for Y 4d and Si 3p. A shell may have gaps between its marks, so its centre is a mean and needn't be a level. Weight in a distant band can pull a mark far out, and the centre too.", "Densities of states are of both spins, and are converged to about 5%, except beside narrow peaks and in dips. Those at the Fermi level are averaged over about 0.1 eV, so beside a steep edge they take in its tail.", "The rest of the states lies in shells that aren't named, such as most elements' outer s, or in no orbital, as between the atoms. Most metals' empty p shells aren't projected on, so their neighbours' counts and shares take in part of that weight.", "The d shell of Y is wide enough to take in part of the neighbours' states, so its weight in the filled states and at the Fermi level can be too high.", "These states are calculated without spin–orbit coupling, which would split Pt 5d."], "values": {"filled_shells": {"Y 4d": {"electrons_per_atom": 2.1, "centre_eV": -2.93, "lower_mark_eV": -7.7, "upper_mark_eV": -0.3}, "Ni 3d": {"electrons_per_atom": 8.9, "centre_eV": -1.46, "lower_mark_eV": -4.0, "upper_mark_eV": -0.4}, "Pt 5d": {"electrons_per_atom": 9.0, "centre_eV": -4.4, "lower_mark_eV": -6.3, "upper_mark_eV": -2.1}, "Si 3p": {"electrons_per_atom": 3.0, "centre_eV": -4.28, "lower_mark_eV": -6.8, "upper_mark_eV": -0.8}}, "states_at_the_fermi_level_per_eV_per_atom": 0.61, "mean_states_per_eV_per_atom_in_ranges_from_the_fermi_level": {"−1.5 to 0 eV": 0.81, "−0.3 to 0 eV": 0.8, "0 to 0.3 eV": 0.51, "0 to 1.5 eV": 0.41}, "shares_at_the_fermi_level_percent": {"Pt 5d": 27, "Ni 3d": 22, "Y 4d": 20, "Si 3p": 20, "the rest": 11}, "states_at_the_fermi_level_per_eV_per_atom_of_its_element": {"Y 4d": 0.61, "Ni 3d": 1.33, "Pt 5d": 0.41, "Si 3p": 0.4}}, "structure": {"cell": {"a": 4.137, "c": 9.94}, "sites": [["Y", "2g", 0, 0.5, 0.2389], ["Ni", "1a", 0, 0, 0], ["Pt", "1c", 0.5, 0.5, 0.5], ["Pt", "1d", 0, 0, 0.5], ["Pt", "2g", 0, 0.5, 0.8671], ["Si", "1b", 0.5, 0.5, 0], ["Si", "2g", 0, 0.5, 0.634]], "relaxed_in": "r²SCAN", "starting_structure": "a calculated one from the Alexandria database"}, "ground_state": {"method": "r²SCAN", "program": "our DFT code", "energy_above_hull_meV_per_atom": 59, "magnetic_order": "none"}, "notes_on_the_results": {"notes": ["Within 1.5 eV of the Fermi level the density of states, per eV and atom and averaged over about 0.1 eV, is highest (1.21) at −1.45 eV. It stays above half of that from −1.68 to −0.83 eV, which reaches beyond those 1.5 eV. Within 1.5 eV of the Fermi level it is lowest (0.28) at +1.30 eV."]}, "run_times": {"this_property": ["Our DFT code, r²SCAN single point with density of states (10 atoms, 324 k-points, 1,792-point k-mesh for the density of states): 35 s on 16 vCPUs (Intel Xeon)."]}}